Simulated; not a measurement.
{"material": "amorphous Al₀.₈Sc₀.₂O₁.₅ on GaAs", "family": "amorphous insulators on silicon, germanium and other cubic channels", "design": {"channel": "GaAs", "host": "Al", "guest": "Sc", "share": 0.2, "nitrogen": 0}, "what": "one periodic stack of amorphous Al₀.₈Sc₀.₂O₁.₅ and GaAs(001), with two interfaces", "formula": "Al48Ga48Sc12As40O102", "method": "A stack is periodic, with two abrupt interfaces on GaAs(001), and has no native oxide, interlayer, hydrogen or fixed charge. Both of the channel's faces end in Ga. The insulator has just enough extra anions to take the electrons of the faces' cut bonds. The insulator was melted and quenched between the faces by the learned potential PET-MAD, with every mass set to 25 u, under restraints that keep the channel whole, its back bonds free of anions, the anions apart and the film unpolarised. Then r²SCAN relaxed it for up to about eight steps at one k-point, with the channel's inner planes held, and lined up the two sides by the potentials at their atoms. The insulator's edges are medians over 6 cells of the glass alone, which PET-MAD quenched and r²SCAN relaxed. They are from PBE0 with 1/ε∞ of exact exchange, in one snapshot of PET-MAD's zero-point and 300 K vibrations. The channel's edges are HSE06's at r²SCAN's lattice, with the valence edge raised as spin–orbit coupling raises r²SCAN's. The code is our DFT code, but for the channel's lattice and spin–orbit shift and the glass's ε∞, which are VASP's.", "check_against_measurements": {"summary": "This method failed its check, against internal photoemission from one group on 12 channels and photoemission from seven groups on silicon. Between channels, a change in the insulator's conduction edge over the channel's valence edge was 0.68 eV off (root mean square), where 0.5 was allowed and predicting no change gives 0.70. A change of insulator was 0.69 eV off for electrons, against 0.64, and 0.87 for holes, against 0.92. Without silica, both were about twice as far off as predicting no change. Against internal photoemission, the conduction edges of insulators other than silica lay 0.5 eV too low on silicon, on average, and 0.5 eV too high on germanium. Barriers for holes were 0.7 eV too high on average, and Al₂O₃'s and HfO₂'s on silicon 0.9 to 2.3 eV too high. Nine of the alloy channels weren't compared, SiGe among them. The channel's gap, which the barrier for electrons subtracts, is unchecked, as are the density, the permittivity and the bonds.", "properties": {}}, "caveats": ["The potential feels no long-range field, and it sets where the ions near the interface end up, and so the interface's dipole. Melting eight pairs again in r²SCAN moved their mean barriers by up to 0.7 eV, and the standard errors leave that out.", "A stack has a gap if r²SCAN gives it over 0.3 eV at its one k-point. The others are averaged in, and the mean is unsound if they are the majority.", "By our own rule, a cell is partly crystallised if its cations' strongest Bragg peak is over half a perfect crystal's. Glassy ones have 0.15 to 0.4 of it, and some lie between.", "The hybrid's gaps of these glasses can miss those of real films by about 2 eV either way. Silica's is 9.9 eV against a measured 8.9 (Afanas'ev and Stesmans, 2000)."], "against_photoemission": "This very pair wasn't compared. In the check's Al₂O₃ on GaAs, the insulator's conduction edge over the channel's valence edge is 0.12 eV below one group's measured value, and the barrier for holes is 1.19 eV above what follows from that group's gap of the insulator. This design may miss by another amount.", "this_stack": {"electron_barrier_ev": 2.502, "hole_barrier_ev": 3.249, "r2scan_gap_at_one_k_point_ev": 1.566}, "mean_of_all_stacks": {"electron_barrier_ev": 2.319, "hole_barrier_ev": 3.432, "percent_with_a_gap": 100.0}, "partly_crystallised": false, "strongest_bragg_peak_of_the_cations": 0.205, "mean_atom_of_the_channel_faces": {"bonds_to_insulator_anions": 2.0, "bonds_to_insulator_cations": 0.188, "bonds_along_the_face": 0.0, "share_with_under_four_bonds": 0.125}, "largest_force_left_ev_angstrom": 0.068, "quench_ps": 13.8, "structure_from_learned_potential": {"lattice_angstrom": [[11.336, 0.0, 0.0], [0.0, 11.336, 0.0], [0.0, 0.0, 31.873]], "sites_fractional": [["Ga", 0.9819, 0.994, 0.4361], ["Ga", 0.2662, 0.2644, 0.4442], ["Ga", 0.0013, 0.4366, 0.4538], ["Ga", 0.2509, 0.7751, 0.4463], ["Ga", 0.5428, 0.0726, 0.4559], ["Ga", 0.7604, 0.2606, 0.4383], ["Ga", 0.48, 0.4848, 0.4516], ["Ga", 0.7832, 0.7732, 0.4388], ["As", 0.1266, 0.3655, 0.398], ["As", 0.3872, 0.1288, 0.4044], ["As", 0.1253, 0.8799, 0.3977], ["As", 0.3718, 0.63, 0.4063], ["As", 0.6249, 0.3907, 0.4015], ["As", 0.8721, 0.1288, 0.3936], ["As", 0.6214, 0.8857, 0.407], ["As", 0.8924, 0.614, 0.404], ["Ga", 0.0011, 0.2492, 0.3528], ["Ga", 0.256, 0.0045, 0.3563], ["Ga", 0.0008, 0.7452, 0.3555], ["Ga", 0.2512, 0.5061, 0.3576], ["Ga", 0.5063, 0.2565, 0.3568], ["Ga", 0.7426, 0.9944, 0.3556], ["Ga", 0.5012, 0.7542, 0.3597], ["Ga", 0.755, 0.5089, 0.3569], ["As", 0.125, 0.125, 0.3112], ["As", 0.375, 0.375, 0.3112], ["As", 0.125, 0.625, 0.3112], ["As", 0.375, 0.875, 0.3112], ["As", 0.625, 0.125, 0.3112], ["As", 0.875, 0.375, 0.3112], ["As", 0.625, 0.625, 0.3112], ["As", 0.875, 0.875, 0.3112], ["Ga", 0.0, 0.0, 0.2668], ["Ga", 0.25, 0.25, 0.2668], ["Ga", 0.0, 0.5, 0.2668], ["Ga", 0.25, 0.75, 0.2668], ["Ga", 0.5, 0.0, 0.2668], ["Ga", 0.75, 0.25, 0.2668], ["Ga", 0.5, 0.5, 0.2668], ["Ga", 0.75, 0.75, 0.2668], ["As", 0.125, 0.375, 0.2223], ["As", 0.375, 0.125, 0.2223], ["As", 0.125, 0.875, 0.2223], ["As", 0.375, 0.625, 0.2223], ["As", 0.625, 0.375, 0.2223], ["As", 0.875, 0.125, 0.2223], ["As", 0.625, 0.875, 0.2223], ["As", 0.875, 0.625, 0.2223], ["Ga", 0.0, 0.25, 0.1778], ["Ga", 0.25, 0.0, 0.1778], ["Ga", 0.0, 0.75, 0.1778], ["Ga", 0.25, 0.5, 0.1778], ["Ga", 0.5, 0.25, 0.1778], ["Ga", 0.75, 0.0, 0.1778], ["Ga", 0.5, 0.75, 0.1778], ["Ga", 0.75, 0.5, 0.1778], ["As", 0.125, 0.125, 0.1334], ["As", 0.375, 0.375, 0.1334], ["As", 0.125, 0.625, 0.1334], ["As", 0.375, 0.875, 0.1334], ["As", 0.625, 0.125, 0.1334], ["As", 0.875, 0.375, 0.1334], ["As", 0.625, 0.625, 0.1334], ["As", 0.875, 0.875, 0.1334], ["Ga", 0.0008, 0.0007, 0.0879], ["Ga", 0.2412, 0.257, 0.0888], ["Ga", 0.0072, 0.495, 0.0895], ["Ga", 0.2494, 0.7465, 0.0862], ["Ga", 0.4979, 0.0056, 0.0901], ["Ga", 0.7531, 0.2457, 0.0871], ["Ga", 0.5017, 0.5056, 0.0866], ["Ga", 0.7408, 0.756, 0.0903], ["As", 0.1278, 0.3804, 0.0391], ["As", 0.3724, 0.135, 0.0451], ["As", 0.108, 0.8615, 0.0413], ["As", 0.3853, 0.6381, 0.0391], ["As", 0.638, 0.3835, 0.0427], ["As", 0.8861, 0.1287, 0.0417], ["As", 0.62, 0.887, 0.0448], ["As", 0.865, 0.6166, 0.0527], ["Ga", 0.9825, 0.2775, 0.9924], ["Ga", 0.2544, 0.9876, 0.0097], ["Ga", 0.9387, 0.7441, 0.9996], ["Ga", 0.2677, 0.5022, 0.9958], ["Ga", 0.4716, 0.2998, 0.0086], ["Ga", 0.7645, 0.9897, 0.0012], ["Ga", 0.4887, 0.7962, 0.9922], ["Ga", 0.7725, 0.512, 0.9944], ["O", 0.3208, 0.7156, 0.6995], ["O", 0.297, 0.9326, 0.6461], ["O", 0.4333, 0.3157, 0.6461], ["Al", 0.5745, 0.2977, 0.6251], ["O", 0.6606, 0.1702, 0.4685], ["O", 0.7596, 0.0389, 0.6951], ["O", 0.4267, 0.7181, 0.6183], ["Al", 0.6348, 0.661, 0.5117], ["O", 0.8019, 0.5213, 0.6814], ["Al", 0.7909, 0.0358, 0.906], ["O", 0.996, 0.1885, 0.5558], ["O", 0.636, 0.4346, 0.6087], ["O", 0.2125, 0.339, 0.6747], ["Sc", 0.2565, 0.3228, 0.6121], ["Al", 0.609, 0.7568, 0.7031], ["Al", 0.7851, 0.0636, 0.7512], ["O", 0.5155, 0.0517, 0.8073], ["O", 0.7536, 0.7074, 0.8951], ["Al", 0.8968, 0.6499, 0.6735], ["O", 0.12, 0.7722, 0.6618], ["O", 0.6477, 0.6043, 0.9689], ["Al", 0.8892, 0.6266, 0.9027], ["Sc", 0.812, 0.344, 0.9128], ["Al", 0.238, 0.8437, 0.6849], ["Sc", 0.1535, 0.605, 0.6787], ["Sc", 0.0236, 0.8123, 0.611], ["O", 0.7634, 0.3626, 0.8398], ["Sc", 0.4015, 0.5887, 0.8473], ["Al", 0.5344, 0.8954, 0.891], ["O", 0.1287, 0.4105, 0.5798], ["O", 0.8614, 0.4395, 0.6012], ["O", 0.5796, 0.564, 0.8607], ["O", 0.5399, 0.2125, 0.8735], ["O", 0.9893, 0.6301, 0.7163], ["Al", 0.0044, 0.4979, 0.5926], ["O", 0.408, 0.2939, 0.739], ["O", 0.9004, 0.8387, 0.5505], ["Sc", 0.7459, 0.9232, 0.6452], ["Al", 0.822, 0.1709, 0.6729], ["Al", 0.8851, 0.9571, 0.5147], ["O", 0.185, 0.5743, 0.9558], ["O", 0.5921, 0.8659, 0.6652], ["Al", 0.4116, 0.6209, 0.6639], ["Al", 0.4554, 0.8899, 0.5143], ["O", 0.8237, 0.9273, 0.7694], ["O", 0.86, 0.3816, 0.9731], ["Sc", 0.46, 0.901, 0.7835], ["O", 0.1857, 0.2323, 0.4949], ["Al", 0.2321, 0.0267, 0.6054], ["Al", 0.9104, 0.3244, 0.7551], ["O", 0.0579, 0.9823, 0.6149], ["Sc", 0.0486, 0.8761, 0.8763], ["O", 0.144, 0.0337, 0.8788], ["Al", 0.2857, 0.9235, 0.929], ["O", 0.8949, 0.4849, 0.8814], ["Al", 0.4472, 0.1534, 0.5571], ["O", 0.5379, 0.798, 0.8474], ["O", 0.2265, 0.6078, 0.8617], ["O", 0.3905, 0.0549, 0.7458], ["Al", 0.0367, 0.5289, 0.7534], ["O", 0.7503, 0.692, 0.8077], ["O", 0.4124, 0.5293, 0.7872], ["Al", 0.0069, 0.1337, 0.6118], ["Al", 0.4366, 0.1795, 0.7796], ["O", 0.8095, 0.836, 0.9801], ["Sc", 0.5937, 0.3826, 0.8533], ["O", 0.7591, 0.3247, 0.5396], ["Al", 0.3587, 0.3569, 0.6928], ["O", 0.008, 0.6972, 0.882], ["Al", 0.8926, 0.4518, 0.8251], ["Al", 0.8565, 0.6927, 0.5377], ["Al", 0.8294, 0.2225, 0.8314], ["O", 0.5302, 0.3023, 0.8006], ["O", 0.9774, 0.2128, 0.6617], ["O", 0.0105, 0.0386, 0.4925], ["O", 0.1833, 0.5758, 0.7463], ["O", 0.7784, 0.6924, 0.4892], ["O", 0.3282, 0.8813, 0.4813], ["O", 0.5861, 0.1928, 0.5833], ["O", 0.4051, 0.4121, 0.9742], ["O", 0.8233, 0.1774, 0.8833], ["O", 0.9481, 0.2951, 0.808], ["Al", 0.761, 0.4235, 0.6436], ["O", 0.0104, 0.5878, 0.6371], ["Al", 0.0917, 0.646, 0.8394], ["O", 0.8637, 0.7822, 0.6445], ["O", 0.8547, 0.4704, 0.7666], ["O", 0.8984, 0.3078, 0.4732], ["O", 0.0334, 0.3782, 0.729], ["O", 0.6424, 0.9598, 0.5944], ["O", 0.4174, 0.4169, 0.8755], ["Al", 0.7162, 0.737, 0.9483], ["O", 0.8652, 0.9003, 0.4628], ["O", 0.2797, 0.5655, 0.6319], ["O", 0.7432, 0.0747, 0.9554], ["Al", 0.7342, 0.4533, 0.5654], ["O", 0.7115, 0.2804, 0.6583], ["O", 0.7371, 0.128, 0.804], ["O", 0.7552, 0.7041, 0.7224], ["O", 0.3563, 0.2849, 0.5581], ["O", 0.0212, 0.5374, 0.8099], ["O", 0.9059, 0.9404, 0.896], ["O", 0.984, 0.6084, 0.5509], ["O", 0.1905, 0.0038, 0.5473], ["O", 0.4841, 0.0496, 0.5127], ["O", 0.3389, 0.751, 0.7834], ["Sc", 0.466, 0.8953, 0.6157], ["O", 0.1675, 0.7533, 0.5726], ["Al", 0.4938, 0.413, 0.7625], ["O", 0.5923, 0.8284, 0.7532], ["O", 0.8435, 0.2047, 0.7321], ["Al", 0.0959, 0.2596, 0.698], ["Al", 0.6583, 0.6943, 0.8503], ["Al", 0.3329, 0.615, 0.748], ["Al", 0.3036, 0.6686, 0.5878], ["Al", 0.615, 0.1061, 0.8426], ["O", 0.1944, 0.9013, 0.734], ["O", 0.3867, 0.9642, 0.8883], ["Al", 0.7477, 0.7978, 0.7688], ["O", 0.5722, 0.7978, 0.5088], ["O", 0.5782, 0.8224, 0.9405], ["O", 0.1512, 0.7534, 0.4937], ["O", 0.256, 0.9754, 0.8053], ["O", 0.2031, 0.0338, 0.957], ["Al", 0.2816, 0.0622, 0.8528], ["O", 0.1694, 0.1702, 0.6126], ["O", 0.3712, 0.8416, 0.5576], ["Al", 0.2379, 0.0466, 0.7499], ["O", 0.6538, 0.9943, 0.8793], ["O", 0.3564, 0.3858, 0.4698], ["Sc", 0.5157, 0.5103, 0.9311], ["Al", 0.7431, 0.5442, 0.7335], ["O", 0.2844, 0.1933, 0.8999], ["O", 0.097, 0.7886, 0.817], ["O", 0.4005, 0.6389, 0.9149], ["O", 0.2759, 0.5754, 0.5423], ["O", 0.8277, 0.0995, 0.618], ["Al", 0.2305, 0.8568, 0.5306], ["O", 0.3621, 0.8899, 0.9769], ["O", 0.1444, 0.1497, 0.7308], ["Al", 0.1509, 0.1423, 0.9214], ["O", 0.5524, 0.6305, 0.6849], ["Al", 0.111, 0.122, 0.5233], ["O", 0.1967, 0.8074, 0.9136], ["Al", 0.7097, 0.0914, 0.5783], ["Al", 0.3892, 0.2648, 0.8696], ["Al", 0.8676, 0.2307, 0.5239], ["O", 0.106, 0.4954, 0.4928], ["Al", 0.1302, 0.6268, 0.5255], ["O", 0.8788, 0.6347, 0.9578], ["Al", 0.2085, 0.8355, 0.7849], ["O", 0.3322, 0.189, 0.8236], ["O", 0.6506, 0.3962, 0.9179], ["Sc", 0.2512, 0.4007, 0.5226], ["O", 0.3771, 0.5055, 0.7056], ["O", 0.8002, 0.0812, 0.5321], ["Al", 0.2436, 0.6562, 0.9153], ["O", 0.625, 0.4608, 0.744], ["O", 0.5589, 0.5385, 0.4963], ["O", 0.7301, 0.6079, 0.5557], ["O", 0.3869, 0.0569, 0.5933], ["O", 0.0384, 0.2276, 0.9417]]}, "structure_after_r2scan": {"lattice_angstrom": [[11.336, 0.0, 0.0], [0.0, 11.336, 0.0], [0.0, 0.0, 31.873]], "sites_fractional": [["Ga", 0.9815, 0.9868, 0.4361], ["Ga", 0.265, 0.2546, 0.4433], ["Ga", 0.0017, 0.4236, 0.4541], ["Ga", 0.2499, 0.7663, 0.4459], ["Ga", 0.5446, 0.0602, 0.455], ["Ga", 0.7599, 0.2529, 0.4382], ["Ga", 0.4782, 0.4756, 0.4512], ["Ga", 0.783, 0.7644, 0.4385], ["As", 0.1278, 0.3605, 0.3976], ["As", 0.3887, 0.1222, 0.404], ["As", 0.1262, 0.8754, 0.3977], ["As", 0.372, 0.6241, 0.4061], ["As", 0.6254, 0.3854, 0.4016], ["As", 0.874, 0.1239, 0.3936], ["As", 0.622, 0.8802, 0.4071], ["As", 0.8935, 0.6082, 0.4035], ["Ga", 0.0002, 0.2477, 0.3527], ["Ga", 0.2553, 0.0033, 0.3564], ["Ga", 0.9992, 0.743, 0.3558], ["Ga", 0.2501, 0.5037, 0.3575], ["Ga", 0.5047, 0.2536, 0.3571], ["Ga", 0.7417, 0.9927, 0.3557], ["Ga", 0.4994, 0.7516, 0.3596], ["Ga", 0.7538, 0.5066, 0.3569], ["As", 0.125, 0.125, 0.3112], ["As", 0.375, 0.375, 0.3112], ["As", 0.125, 0.625, 0.3112], ["As", 0.375, 0.875, 0.3112], ["As", 0.625, 0.125, 0.3112], ["As", 0.875, 0.375, 0.3112], ["As", 0.625, 0.625, 0.3112], ["As", 0.875, 0.875, 0.3112], ["Ga", 0.0, 0.0, 0.2668], ["Ga", 0.25, 0.25, 0.2668], ["Ga", 0.0, 0.5, 0.2668], ["Ga", 0.25, 0.75, 0.2668], ["Ga", 0.5, 0.0, 0.2668], ["Ga", 0.75, 0.25, 0.2668], ["Ga", 0.5, 0.5, 0.2668], ["Ga", 0.75, 0.75, 0.2668], ["As", 0.125, 0.375, 0.2223], ["As", 0.375, 0.125, 0.2223], ["As", 0.125, 0.875, 0.2223], ["As", 0.375, 0.625, 0.2223], ["As", 0.625, 0.375, 0.2223], ["As", 0.875, 0.125, 0.2223], ["As", 0.625, 0.875, 0.2223], ["As", 0.875, 0.625, 0.2223], ["Ga", 0.0, 0.25, 0.1778], ["Ga", 0.25, 0.0, 0.1778], ["Ga", 0.0, 0.75, 0.1778], ["Ga", 0.25, 0.5, 0.1778], ["Ga", 0.5, 0.25, 0.1778], ["Ga", 0.75, 0.0, 0.1778], ["Ga", 0.5, 0.75, 0.1778], ["Ga", 0.75, 0.5, 0.1778], ["As", 0.125, 0.125, 0.1334], ["As", 0.375, 0.375, 0.1334], ["As", 0.125, 0.625, 0.1334], ["As", 0.375, 0.875, 0.1334], ["As", 0.625, 0.125, 0.1334], ["As", 0.875, 0.375, 0.1334], ["As", 0.625, 0.625, 0.1334], ["As", 0.875, 0.875, 0.1334], ["Ga", 0.0004, 0.0001, 0.0878], ["Ga", 0.2416, 0.2556, 0.0884], ["Ga", 0.0071, 0.4949, 0.0893], ["Ga", 0.2482, 0.7468, 0.0862], ["Ga", 0.4965, 0.0058, 0.0899], ["Ga", 0.7535, 0.2447, 0.0875], ["Ga", 0.5007, 0.505, 0.087], ["Ga", 0.7415, 0.7551, 0.0902], ["As", 0.1251, 0.3775, 0.039], ["As", 0.37, 0.1314, 0.0439], ["As", 0.1037, 0.8578, 0.0409], ["As", 0.3838, 0.6354, 0.0395], ["As", 0.6351, 0.3802, 0.0433], ["As", 0.8836, 0.1266, 0.0415], ["As", 0.6175, 0.8836, 0.045], ["As", 0.8635, 0.614, 0.052], ["Ga", 0.98, 0.2733, 0.9917], ["Ga", 0.2512, 0.9821, 0.0091], ["Ga", 0.9333, 0.7403, 0.9979], ["Ga", 0.2648, 0.4995, 0.9968], ["Ga", 0.4697, 0.2962, 0.0084], ["Ga", 0.7606, 0.9866, 0.0016], ["Ga", 0.4874, 0.7903, 0.9927], ["Ga", 0.7666, 0.5052, 0.995], ["O", 0.3213, 0.6995, 0.6995], ["O", 0.2956, 0.9188, 0.6459], ["O", 0.4326, 0.3028, 0.6449], ["Al", 0.5736, 0.283, 0.6243], ["O", 0.6605, 0.1597, 0.4671], ["O", 0.7555, 0.0265, 0.6952], ["O", 0.4191, 0.7027, 0.6181], ["Al", 0.6352, 0.6489, 0.5111], ["O", 0.799, 0.5053, 0.681], ["Al", 0.7883, 0.0286, 0.9072], ["O", 0.9955, 0.1751, 0.5559], ["O", 0.6349, 0.4194, 0.6076], ["O", 0.2129, 0.3206, 0.6745], ["Sc", 0.2544, 0.3087, 0.6115], ["Al", 0.6042, 0.7371, 0.7019], ["Al", 0.7823, 0.0506, 0.7512], ["O", 0.5223, 0.0385, 0.805], ["O", 0.7437, 0.6965, 0.8942], ["Al", 0.89, 0.6373, 0.6734], ["O", 0.1207, 0.7586, 0.6616], ["O", 0.6422, 0.5974, 0.9692], ["Al", 0.8806, 0.6189, 0.9016], ["Sc", 0.8066, 0.3355, 0.9127], ["Al", 0.2392, 0.8289, 0.6849], ["Sc", 0.1469, 0.5916, 0.6784], ["Sc", 0.0227, 0.7979, 0.6111], ["O", 0.7612, 0.3506, 0.8393], ["Sc", 0.3882, 0.5635, 0.8477], ["Al", 0.5333, 0.8877, 0.8908], ["O", 0.1261, 0.3971, 0.5799], ["O", 0.8595, 0.4253, 0.6006], ["O", 0.5691, 0.5554, 0.8586], ["O", 0.542, 0.2015, 0.8722], ["O", 0.9849, 0.6154, 0.7154], ["Al", 0.0019, 0.4844, 0.5922], ["O", 0.4116, 0.2753, 0.7371], ["O", 0.9009, 0.8246, 0.5496], ["Sc", 0.7417, 0.9088, 0.6456], ["Al", 0.8211, 0.1564, 0.6727], ["Al", 0.8857, 0.9443, 0.5144], ["O", 0.1798, 0.5714, 0.9572], ["O", 0.5886, 0.8493, 0.6651], ["Al", 0.4092, 0.6038, 0.6637], ["Al", 0.4569, 0.8791, 0.5134], ["O", 0.8157, 0.9123, 0.7687], ["O", 0.8558, 0.3764, 0.9726], ["Sc", 0.4618, 0.8827, 0.7859], ["O", 0.1843, 0.2197, 0.4938], ["Al", 0.2317, 0.0127, 0.605], ["Al", 0.9112, 0.3093, 0.7552], ["O", 0.0573, 0.9678, 0.6144], ["Sc", 0.044, 0.8679, 0.8766], ["O", 0.1379, 0.0257, 0.8775], ["Al", 0.285, 0.9129, 0.9292], ["O", 0.8894, 0.4768, 0.8807], ["Al", 0.4471, 0.1397, 0.5567], ["O", 0.5395, 0.7966, 0.8454], ["O", 0.216, 0.5945, 0.8628], ["O", 0.3888, 0.0386, 0.7459], ["Al", 0.0328, 0.5148, 0.7528], ["O", 0.7474, 0.6765, 0.8072], ["O", 0.3997, 0.5088, 0.7876], ["Al", 0.0055, 0.1188, 0.6116], ["Al", 0.4386, 0.1628, 0.7784], ["O", 0.8039, 0.8321, 0.9798], ["Sc", 0.5906, 0.3741, 0.8515], ["O", 0.7588, 0.3129, 0.5379], ["Al", 0.3588, 0.3407, 0.692], ["O", 0.9996, 0.6902, 0.8815], ["Al", 0.8895, 0.4411, 0.8247], ["Al", 0.8566, 0.6792, 0.5367], ["Al", 0.8308, 0.2117, 0.832], ["O", 0.5272, 0.2902, 0.7997], ["O", 0.9771, 0.1971, 0.6616], ["O", 0.0099, 0.0278, 0.4925], ["O", 0.1791, 0.5607, 0.7443], ["O", 0.7786, 0.6803, 0.4883], ["O", 0.3289, 0.8698, 0.481], ["O", 0.5864, 0.1781, 0.5829], ["O", 0.4028, 0.4093, 0.9749], ["O", 0.8231, 0.1685, 0.8838], ["O", 0.9481, 0.2857, 0.8085], ["Al", 0.759, 0.4089, 0.6427], ["O", 0.0057, 0.5772, 0.6363], ["Al", 0.0838, 0.6367, 0.8395], ["O", 0.8621, 0.7696, 0.6443], ["O", 0.8539, 0.4553, 0.7656], ["O", 0.9002, 0.2954, 0.473], ["O", 0.0328, 0.3635, 0.7285], ["O", 0.6407, 0.9454, 0.5943], ["O", 0.4128, 0.4007, 0.8746], ["Al", 0.7128, 0.7294, 0.9481], ["O", 0.8648, 0.8916, 0.462], ["O", 0.2761, 0.5456, 0.6329], ["O", 0.7384, 0.0719, 0.9558], ["Al", 0.7328, 0.4398, 0.5644], ["O", 0.71, 0.2662, 0.658], ["O", 0.7406, 0.1165, 0.8041], ["O", 0.7532, 0.6888, 0.7211], ["O", 0.3551, 0.2705, 0.5575], ["O", 0.0168, 0.5278, 0.8092], ["O", 0.9033, 0.932, 0.8983], ["O", 0.9837, 0.5942, 0.5501], ["O", 0.1905, 0.9901, 0.547], ["O", 0.4846, 0.0386, 0.5118], ["O", 0.3358, 0.7345, 0.7835], ["Sc", 0.463, 0.8806, 0.6151], ["O", 0.1687, 0.7383, 0.5725], ["Al", 0.4877, 0.4002, 0.7612], ["O", 0.5866, 0.8058, 0.7525], ["O", 0.8441, 0.19, 0.732], ["Al", 0.0955, 0.2435, 0.6981], ["Al", 0.651, 0.6839, 0.8488], ["Al", 0.3285, 0.5991, 0.7481], ["Al", 0.2982, 0.6479, 0.5888], ["Al", 0.6172, 0.0945, 0.8417], ["O", 0.1941, 0.886, 0.734], ["O", 0.3847, 0.9532, 0.888], ["Al", 0.743, 0.7812, 0.7679], ["O", 0.5733, 0.7862, 0.5075], ["O", 0.5735, 0.8139, 0.9401], ["O", 0.1528, 0.7407, 0.4937], ["O", 0.2541, 0.9605, 0.8055], ["O", 0.2006, 0.0238, 0.956], ["Al", 0.2773, 0.05, 0.8525], ["O", 0.168, 0.1559, 0.6119], ["O", 0.3738, 0.8329, 0.5571], ["Al", 0.237, 0.0314, 0.7503], ["O", 0.6532, 0.986, 0.8798], ["O", 0.355, 0.376, 0.4687], ["Sc", 0.5131, 0.5042, 0.9315], ["Al", 0.7422, 0.5294, 0.7334], ["O", 0.283, 0.1803, 0.8986], ["O", 0.0936, 0.7775, 0.8168], ["O", 0.3942, 0.6267, 0.9137], ["O", 0.2744, 0.5596, 0.5425], ["O", 0.827, 0.0849, 0.618], ["Al", 0.2327, 0.8434, 0.5307], ["O", 0.3591, 0.882, 0.9775], ["O", 0.1425, 0.1351, 0.7318], ["Al", 0.1485, 0.1328, 0.9206], ["O", 0.5538, 0.6115, 0.6808], ["Al", 0.1116, 0.1097, 0.5234], ["O", 0.1942, 0.7991, 0.9128], ["Al", 0.7093, 0.0759, 0.5782], ["Al", 0.3904, 0.2481, 0.8686], ["Al", 0.8678, 0.2172, 0.5237], ["O", 0.1071, 0.4825, 0.4925], ["Al", 0.1303, 0.6135, 0.5251], ["O", 0.8695, 0.6315, 0.9566], ["Al", 0.2069, 0.8212, 0.785], ["O", 0.3346, 0.1719, 0.8227], ["O", 0.6457, 0.3908, 0.9164], ["Sc", 0.2507, 0.3864, 0.5217], ["O", 0.3806, 0.4882, 0.7068], ["O", 0.7996, 0.0677, 0.532], ["Al", 0.2381, 0.6478, 0.9155], ["O", 0.6199, 0.4583, 0.7477], ["O", 0.5585, 0.5264, 0.496], ["O", 0.7303, 0.5945, 0.5547], ["O", 0.3865, 0.0447, 0.5933], ["O", 0.0387, 0.2202, 0.9421]]}, "definitions": "The barrier for holes is the channel's valence edge less the insulator's, and that for electrons is the insulator's conduction edge less the channel's. By our own rule, the glass's valence edge passes over one filled level for every 20 anions, which in oxides usually puts it 0.2 to 0.7 eV under the highest, and with nitrogen can put it further. Its conduction edge passes over up to as many empty levels that are spread over fewer than ten atoms.", "run_times": ["r²SCAN and HSE06 on the channel's crystal in our DFT code (8 atoms): 46 s on 16 vCPUs (Intel Xeon).", "melt, quench and vibrations of the glass with PET-MAD, 6 runs (125 atoms): 2,991 to 3,122 s each on 4 vCPUs (AMD EPYC).", "r²SCAN relaxation of the glass in our DFT code, 6 runs (125 atoms): 108 to 453 s each on 16 vCPUs (AMD EPYC, Intel Xeon).", "levels of the glass in our DFT code, once with HSE06 and twice with dielectric-dependent PBE0, 6 runs (125 atoms): 178 to 411 s each on 16 vCPUs (AMD EPYC, Intel Xeon).", "melt and quench of the insulator on the channel with PET-MAD, 10 runs (250 atoms): 623 to 1,320 s each on 16 vCPUs (AMD EPYC, Intel Xeon).", "r²SCAN relaxation of the stack in our DFT code, 10 runs (250 atoms): 153 to 406 s each on 16 vCPUs (AMD EPYC, Intel Xeon)."]}